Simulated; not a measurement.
{"formula": "Ca2Co12Si7", "space_group": "P-6", "property": "Bader charges", "method": {"name": "r²SCAN, with Bader's analysis of the density", "program": "our DFT code", "known_error": "In our tests on over 100 crystals, our DFT code's and VASP's mean charges of an element differed by 0.01 e in the median, and by about 0.3 e at most, in perchlorates, where our DFT code's match a calculation with all the electrons."}, "notes": ["Sites are numbered by element in the order of the structure's list, and are given only where an element's atoms differ by 0.05 e or more.", "A Bader charge is not an oxidation state: in a salt it's usually smaller, and in an alloy it also counts how the atoms share the space.", "Our own script averages the atoms' charges, and gives any maximum of the density on a bond between two like atoms of a non-metal or metalloid to those atoms.", "Electrons between the atoms, as in an electride, count as an atom's unless the density has a maximum there.", "The remaining notes are on the crystal's structure and ground state.", "r²SCAN puts the magnetic metals Cr, Fe and Co too low in energy beside many of their compounds, so one that has been made can seem unstable, most of all where that element is among its competing phases.", "r²SCAN can give a metal moments that are too large, or that the real one lacks, and can choose the wrong order."], "caution": "The crystal's structure or ground state is in some doubt; see the notes after the results.", "structure": {"cell": {"a": 9.054, "c": 3.668}, "sites": [["Ca", "1a", 0, 0, 0], ["Ca", "1d", "1/3", "2/3", 0.5], ["Co", "3j", 0.1018, 0.3862, 0], ["Co", "3j", 0.3906, 0.2041, 0], ["Co", "3k", 0.047, 0.7617, 0.5], ["Co", "3k", 0.5572, 0.1252, 0.5], ["Si", "1e", "2/3", "1/3", 0], ["Si", "3j", 0.0606, 0.6172, 0], ["Si", "3k", 0.2698, 0.0413, 0.5]], "relaxed_in": "r²SCAN", "starting_structure": "a calculated one from the Alexandria database"}, "values": {"mean_charges_e": {"Ca": 1.35, "Co": -0.37, "Si": 0.25}, "charges_of_unlike_sites_e": {"Co1": -0.43, "Co2": -0.68, "Co3": -0.42, "Co4": 0.04, "Si1": 0.67, "Si2": 0.19, "Si3": 0.18}, "mean_basin_volumes_Å3": {"Ca": 11.6, "Co": 12.5, "Si": 12.4}}, "ground_state": {"method": "r²SCAN", "program": "our DFT code", "energy_above_hull_meV_per_atom": 48, "magnetic_order": "antiferromagnetic"}, "notes_on_the_results": {"notes": ["The remaining notes are on the crystal's structure and ground state.", "In its magnetic order, a distortion shifts atoms by up to 0.01 Å, which is averaged out in the structure that is given."]}, "run_times": {"this_property": ["Our DFT code, r²SCAN single point with Bader charges (42 atoms, 252 k-points, spin-polarised): 44 min on 16 vCPUs (Intel Xeon)."]}}